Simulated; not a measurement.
{"formula": "Ag3(SeO4)F", "space_group": "P-43m", "property": "refractive index and optical absorption", "method": {"name": "r²SCAN by independent particles, moved to HSE06's gap, without excitons, local fields, phonons or spin–orbit coupling", "program": "dft", "known_error": "In our tests on 54 crystals with direct gaps over 1.2 eV, it missed the refractive index measured below the gap by 3% on average, while Abbe numbers were about a quarter too high, and absorption near the edge was often only half the measured."}, "notes": ["The onsets share the error of HSE06's gap. In our tests on 80 compounds of Cu or Ag, HSE06 missed the measured gap by 0.35 eV on average, and was usually too narrow.", "The remaining notes are on the crystal's structure and ground state.", "r²SCAN puts Cu's and Ag's filled d levels too high, so such a compound's gap is typically 0.8 to 1.5 eV too narrow, and can close."], "caution": "Some of these results are doubtful; see the notes after them.", "structure": {"cell": {"a": 5.101}, "sites": [["Ag", "3c", 0, 0.5, 0.5], ["Se", "1a", 0, 0, 0], ["O", "4e", 0.1874, 0.1874, 0.1874], ["F", "1b", 0.5, 0.5, 0.5]], "relaxed_in": "r²SCAN", "starting_structure": "a calculated one, made by putting other elements into a structure from the Materials Project or the Crystallography Open Database and relaxing it with the learned potential PET-OMat"}, "values": {"refractive_index_at_long_wavelengths": 1.92, "electronic_permittivity": 3.68, "refractive_index_at_589_nm": 1.98, "abbe_number": null, "onset_of_direct_absorption_at_1_per_μm_eV": 2.95, "onset_above_band_gap_eV": 0.95, "onset_of_direct_absorption_at_10_per_μm_eV": 3.78, "direct_absorption_at_589_nm_per_μm": 0, "efficiency_of_an_ideal_solar_cell_0.5_μm_thick_by_direct_absorption_percent": 3.1}, "ground_state": {"method": "r²SCAN", "program": "dft", "energy_above_hull_meV_per_atom": 18, "magnetic_order": "none"}, "notes_on_the_results": {"notes": ["Every transition is moved up by 1.43 eV, which makes the least direct gap 2.94 eV, as in HSE06. The band gap in HSE06 is 2.00 eV, and without phonons nothing is absorbed between the two.", "The transition across r²SCAN's least direct gap, at Γ, is weak: its Kane energy 2|p|²/m is 0.42 eV, as a mean over polarisations. That is summed over the 3 transitions within about 0.03 eV of the lowest. The first transition at that point whose mean Kane energy is 1 eV or more lies 2.12 eV higher.", "Up to 10 eV, the mean ε₂, smoothed, has peaks of 2.0 at 6.4 eV, 3.6 at 8.5 eV and 3.9 at 9.3 eV.", "The index rises by 0.0622 from 656 to 486 nm, for an Abbe number of 15.8, which doesn't count, since with phonons the crystal would absorb some of that light across its indirect gap.", "Sunlight (AM1.5G) offers 14.5 mA/cm² above the band gap of 2.00 eV, of which a film 500 nm thick on a mirror, with no reflection at its front, absorbs 2.1 by direct transitions. With only the radiative loss of a perfect absorber with that gap, a film's efficiency would be 3.1%. With so indirect a gap a real film also absorbs with a phonon's help, as silicon does, and could be far more efficient."]}, "run_times": {"this_property": ["HSE06 single point with band energies (9 atoms, 108 k-points, bands at 2 k-points): 18 s on 16 vCPUs (AMD EPYC).", "r²SCAN single point with independent-particle optics, 2 runs (9 atoms, 256 k-points): 9 s (1 k-point for the optics, 14 empty bands) and 55 s (29 empty bands) on 4 vCPUs (AMD EPYC).", "Together these used 9.1 vCPU-minutes."]}}